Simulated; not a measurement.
{"formula": "KNO3", "space_group": "Pnma", "property": "relaxed structure and ground state", "method": {"name": "PBE+D3", "program": "dft", "in_general": "The crystal is relaxed with density functional theory in a plane-wave PAW code, using PBE+D3, with spin. That is PBE, a GGA functional, with the D3(BJ) correction for dispersion forces. DFT starts from a learned potential's guess (PET-MAD or PET-OMat) where that lies near the starting structure, and from the starting structure too where the guess goes far. A few collinear magnetic orders are tried wherever a moment survives, and the relaxation keeps the starting symmetry unless such an order lowers it. All this is at 0 K, for perfectly ordered crystals, without zero-point energy, spin–orbit coupling or a Hubbard U."}, "structure": {"cell": {"a": 6.399, "b": 5.448, "c": 9.183}, "sites": [["K", "4c", 0.2447, 0.25, 0.0834], ["N", "4c", 0.0896, 0.25, 0.7446], ["O", "4c", 0.0941, 0.25, 0.6071], ["O", "8d", 0.0895, 0.049, 0.8136]], "relaxed_in": "PBE+D3", "starting_structure": "a measured one from the Crystallography Open Database", "before_relaxation": {"space_group": "Pnma", "cell": {"a": 6.431, "b": 5.414, "c": 9.166}, "sites": [["K", "4c", 0.2432, 0.25, 0.0834], ["N", "4c", 0.0848, 0.25, 0.7452], ["O", "4c", 0.0893, 0.25, 0.6098], ["O", "8d", 0.0849, 0.0508, 0.8134]]}}, "values": {"volume_Å3_per_atom": 16.01, "density_g_per_cm3": 2.1, "formation_energy_eV_per_atom": -1.077, "band_gap_eV": 2.98, "least_direct_gap_eV": 2.98, "magnetic_order": "none"}, "measured": ["Measured at 298 K: a = 6.431 Å, b = 5.414 Å and c = 9.166 Å (Nimmo and Lucas, Journal of Physics C Solid State Physics, 1973; COD 9012754). The relaxed volume is 0.3% larger. In the measured cell, the relaxed fractional coordinates put every atom within 0.04 Å of its measured place."], "notes_on_the_results": {"notes": ["Relaxed KNO₃: space group Pnma, 20 atoms in the primitive cell, 16.01 Å³ per atom, 2.10 g/cm³", "Neighbours: K has 9 O at 2.84 to 2.92 Å. N has 3 O at 1.26 Å. O1 has 1 N at 1.26 Å and 3 K (1 at 2.84 and 2 at 2.92 Å). O2 has 1 N at 1.26 Å and 3 K (1 at 2.85, 1 at 2.87 and 1 at 2.89 Å). The shortest K–N distance is 3.27 Å.", "Formation energy: −1.077 eV per atom, from bcc K (space group Im-3m), N₂ molecules and O₂ molecules.", "Magnetism: no moments survive from a start with parallel spins.", "Band gap (PBE+D3): 2.98 eV, direct, at Γ. The valence bands are as high at a point near k = (0.3, 0, 0), to within 0.01 eV. Here k is in the reciprocal axes of the conventional cell."]}, "run_times": {"this_calculation": ["PBE+D3 single point, 2 runs (20 atoms): 7 s (36 k-points, spin-polarised) and 8 s (120 k-points) on 4 vCPUs (AMD EPYC).", "PBE+D3 relaxation (20 atoms, 36 k-points, 8 steps): 9 s on 4 vCPUs (AMD EPYC).", "PBE+D3 single point with band energies (20 atoms, 36 k-points, bands at 73 k-points): 11 s on 16 vCPUs (Intel Xeon).", "PBE+D3 single point with band energies (20 atoms, 36 k-points, bands at 11 k-points): 5 s on 4 vCPUs (AMD EPYC).", "s-dftd3, D3 dispersion energies at several volumes (20 atoms): 2 s on 4 vCPUs (AMD EPYC).", "Together these used 5.0 vCPU-minutes."]}}